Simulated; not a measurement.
{"step": "cyclo[CCHCHCHCH]* → CHCHCHCHC*", "face": "Ru(0001)", "about": "Part of a network of reactions for the thermal atomic layer deposition of Ru on itself. The slab was cut from the crystal at rev-vdW-DF2's lattice (a = 2.711, c = 4.276 Å), and is 6.4 Å thick, with its lowest 50% of atoms held. In rev-vdW-DF2's tests of this slab with Cl, CO and an adatom, a finer k-mesh than the energies' moved an energy of adsorption by up to 0.01 eV (0.5%), a wider cell (where the site was the same) by 0.01 eV (0.6%), and more held layers by 0.07 eV (3.3%), where the percentages are of those energies' mean size.", "method": "Plane-wave PAW DFT in our DFT code. rev-vdW-DF2 made the structures and vibrations, from starts that learned potentials proposed, and r²SCAN+rVV10, optB88-vdW and RPBE are single points on those structures. optB88-vdW is close kin to rev-vdW-DF2, so their agreement shows little, and RPBE has no dispersion, so it binds large fragments too weakly. A star marks what is adsorbed. Each fragment is alone in its cell on a clean face, where a film that grows is crowded and rough. Energies are electronic, with no zero-point energy unless they say so. The slab is Ru64, with its lowest 32 atoms held, in a cell of 1.02 nm² by 22.5 Å, with a dipole correction. Its k-mesh is 2×2 shifted for structures and 3×3 shifted for energies, which are extrapolated from a Gaussian smearing of 0.2 eV. Each energy had a search for lower electronic states. rev-vdW-DF2's also tested for a magnet, and the other methods have spin only where it found one. Wavenumbers are with the slab held still, so by the reduced mass the stretch of a bond to one of its atoms is too low, by up to about half where that atom is much the lighter. Reactants and products are each at their lowest found, and apart, from runs that aren't among those timed here. Atoms count as bonded within 1.22 times the sum of their covalent radii plus 0.1 Å, and hollows of different stacking aren't told apart.", "search": "The learned potential PET-MAD began 18 scans and 40 guesses with the bonds half made, and refined the lowest, which it also tried at 24 other places. Another learned potential climbed from 32 copies of the lowest tops. DFT tried 4 of the lowest paths, and a lower one may exist. Moves between sites and conformers are taken to be faster than the step. One calculator jumped between all these structures, which is the likely cause of any warning on its trajectory's energy.", "known_errors": ["Against 15 barriers of small molecules on Ru, Rh, Ir and NiAl, derived from measurements (three are those of functionals that match molecular beams, one of them RPBE), the mean absolute error was 0.41 eV (46% of the mean size) in rev-vdW-DF2, 0.50 (55%) in r²SCAN+rVV10, 0.35 (39%) in optB88-vdW and 0.16 (18%) in RPBE. On average rev-vdW-DF2 put the 7 from the gas 0.56 eV (77%) too low, the 5 splittings on the surface 0.29 eV (31%) too low and the 3 recombinations 0.28 eV (22%) too high. In rev-vdW-DF2, 29 differences between them of over 0.2 eV (0.87 on average) were 58% off, and 86% had the right sign. So rev-vdW-DF2 missed our pass mark (0.2 eV and 25%, with differences under 50% off and 85% right in sign). RPBE met it. Trends between faces are barely tested. No measured case had a halogen, a precursor or a large ligand, or was on Mo or a silicide.", "A random 162 steps were searched again on PET-MAD alone, about three times as hard and from another seed. In rev-vdW-DF2 its top was over 0.1 eV lower (about 14% of a typical barrier) in 24, and that much higher in 11. Only 10 of the lower ones were converged saddles that lead to the products, and those were at most 0.5 eV lower.", "As a test of the program alone, VASP made r²SCAN+rVV10 single points on the same structures for 1099 steps of smaller fragments without spin. Its barriers differed from our DFT code's by a mean 0.004 eV (0.6% of their mean size), and by at most 0.03."], "outcome": "The top is a saddle that was converged on DFT's forces, with a negative curvature along its mode. DFT relaxations from its two sides gave the structures before and after it. Those could stop at 0.05 eV/Å, so either may be a shelf and no true minimum.", "top_above_the_reactants_eV": {"rev-vdW-DF2": 0.58, "r²SCAN+rVV10": 0.6, "optB88-vdW": 0.62, "RPBE": 0.61, "range": "0.04 eV, 7% of their mean size (0.04 eV without RPBE)"}, "reaction_energy_eV": {"rev-vdW-DF2": -0.91, "r²SCAN+rVV10": -1.05, "optB88-vdW": -0.84, "RPBE": -0.83, "range": "0.22 eV, 24% of their mean size (0.21 eV without RPBE)", "signs": "agree"}, "rates": {"about": "By transition-state theory, at kT/h over the highest in free energy of the top and the two sides, with no tunnelling, diffusion or count of equivalent paths. Where two fragments meet, a constant is per site, and is to be multiplied by both coverages. The adsorbate's atoms vibrate harmonically on a rigid slab, with imaginary modes and those under 50 cm⁻¹ raised to that, which understates the entropy of what is loosely bound.", "°C": [200, 300, 400], "forward": {"rev-vdW-DF2_zero_point_change_to_the_top_eV": -0.06, "rev-vdW-DF2_prefactor_over_the_top_at_300_°C_per_s": "4.3e+12", "log10_rate_constant_per_s": {"rev-vdW-DF2": [7.0, 8.0, 8.8], "r²SCAN+rVV10": [6.8, 7.9, 8.6], "optB88-vdW": [6.6, 7.7, 8.5], "RPBE": [6.7, 7.8, 8.5], "range": [0.4, 0.3, 0.3], "range_without_RPBE": [0.4, 0.3, 0.3]}}, "backward": {"rev-vdW-DF2_zero_point_change_to_the_top_eV": -0.02, "rev-vdW-DF2_prefactor_over_the_top_at_300_°C_per_s": "1.2e+13", "log10_rate_constant_per_s": {"rev-vdW-DF2": [-2.6, 0.2, 2.1], "r²SCAN+rVV10": [-4.4, -1.3, 0.9], "optB88-vdW": [-2.3, 0.4, 2.4], "RPBE": [-2.1, 0.6, 2.5], "range": [2.3, 1.9, 1.6], "range_without_RPBE": [2.1, 1.7, 1.5]}}}, "in_rev-vdW-DF2": {"apart": {"cyclo[CCHCHCHCH]*": "C to 3 Ru; C to 1 Ru (×4)", "CHCHCHCHC*": "C to 3 Ru (×2); C to 1 Ru (×2); H to 1 Ru"}, "along_the_path": {"before": {"eV_against_the_top_on_the_structures_mesh": -0.59, "parting_C1–C8_Å": 1.48, "bonded": "C to 3 Ru; C to 1 Ru (×4)"}, "top": {"eV_against_the_top_on_the_structures_mesh": 0.0, "parting_C1–C8_Å": 1.95, "bonded": "C to 3 Ru; C to 1 Ru (×4)"}, "after": {"eV_against_the_top_on_the_structures_mesh": -1.2, "parting_C1–C8_Å": 2.85, "bonded": "C to 3 Ru; C to 1 Ru (×3); C to 2 Ru"}}, "at_the_top": {"bonds_to_the_slab_Å": {"C1–Ru(s)": [2.07, 2.14, 2.19], "C2–Ru(s)": [2.12], "C4–Ru(s)": [2.4], "C6–Ru(s)": [2.27], "C8–Ru(s)": [1.98]}, "own_bonds_Å": {"C1–C2": 1.45, "C2–H3": 1.09, "C2–C4": 1.47, "C4–H5": 1.09, "C4–C6": 1.43, "C6–H7": 1.09, "C6–C8": 1.47, "C8–H9": 1.1}, "bader_charge_e": -0.69, "bader_charges_e": {"C1": -0.45, "C2": -0.1, "H3": 0.07, "C4": -0.1, "H5": 0.06, "C6": -0.11, "H7": 0.07, "C8": -0.2, "H9": 0.07}, "work_function_eV": {"clean": 5.3, "with_it": 4.54}, "d_band_centre_of_the_bonded_atoms_when_clean_eV": -1.46, "largest_move_of_a_slab_atom_Å": 0.14, "wavenumbers_cm-1": "394i 113 182 257 271 373 432 536 590 609 734 748 752 756 874 950 962 1040 1087 1120 1245 1291 1337 3018 3058 3067 3089", "structure_Å": "C1 0.00 0.00 1.44; C2 1.20 -0.53 2.07; H3 1.19 -1.45 2.66; C4 2.26 0.46 2.25; H5 3.19 0.20 2.76; C6 1.79 1.81 2.19; H7 2.28 2.59 2.78; C8 0.36 1.87 1.89; H9 -0.36 2.26 2.62; Ru(s) 1.38 -0.86 -0.02; Ru(s) -0.03 1.55 -0.03; Ru(s) -1.38 -0.83 0.14; Ru(s) 2.71 1.50 0.14"}}, "run_times": ["a search for a fragment's poses with the learned potential PET-MAD (73 atoms): 290 s on 16 vCPUs (AMD EPYC).", "a search for a step's saddles with the learned potential PET-MAD (73 atoms): 541 s on 16 vCPUs (AMD EPYC).", "rev-vdW-DF2 search for a saddle and its ends in our DFT code, with the learned potential PET-MAD choosing the steps, 2 runs (73 atoms): 319 to 527 s each on 16 vCPUs (AMD EPYC).", "rev-vdW-DF2 relaxation of a slab in our DFT code (64 atoms): 29 s on 16 vCPUs (AMD EPYC).", "rev-vdW-DF2 single point on a slab in our DFT code, with a search for lower electronic states, 3 runs (64 to 73 atoms): 16 to 310 s each on 16 vCPUs (AMD EPYC).", "r²SCAN+rVV10 single point on a slab in our DFT code, with a search for lower electronic states, 2 runs (64 to 73 atoms): 119 to 130 s each on 16 vCPUs (AMD EPYC).", "optB88-vdW single point on a slab in our DFT code, with a search for lower electronic states, 2 runs (64 to 73 atoms): 32 to 38 s each on 16 vCPUs (AMD EPYC).", "RPBE single point on a slab in our DFT code, with a search for lower electronic states, 2 runs (64 to 73 atoms): 24 to 31 s each on 16 vCPUs (AMD EPYC).", "searches for saddles and their ends with a learned potential, and not DFT (73 atoms): 20 s on one shared H100.", "rev-vdW-DF2 force constants of an adsorbate by finite differences in our DFT code, 2 runs (73 atoms): 329 to 403 s each on 16 vCPUs (AMD EPYC)."]}